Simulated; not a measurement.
{"formula": "CsNaMnBr4", "space_group": "P2_1/m", "property": "Bader charges", "method": {"name": "r²SCAN+U+rVV10 (U = 1.7 eV on Mn), with Bader's analysis of the density", "program": "our DFT code", "known_error": "In our tests on over 100 crystals, our DFT code's and VASP's mean charges of an element differed by 0.01 e in the median, and by about 0.3 e at most, in perchlorates, where our DFT code's match a calculation with all the electrons."}, "notes": ["A Bader charge is not an oxidation state: in a salt it's usually smaller, and in an alloy it also counts how the atoms share the space.", "Our own script averages the atoms' charges, and gives any maximum of the density on a bond between two like atoms of a non-metal or metalloid to those atoms.", "The remaining notes are on the crystal's structure and ground state.", "In our tests on five chlorides and bromides, the gap in r²SCAN with a U was up to 1.5 eV too narrow.", "r²SCAN+U+rVV10 can choose the wrong magnetic order, or give one to a crystal that really has none."], "values": {"mean_charges_e": {"Cs": 0.86, "Na": 0.89, "Mn": 1.28, "Br": -0.75}, "mean_basin_volumes_Å3": {"Cs": 39.1, "Na": 10.5, "Mn": 14.4, "Br": 42.4}}, "structure": {"cell": {"a": 6.883, "b": 7.466, "c": 9.676, "beta": 108.58}, "sites": [["Cs", "2e", 0.2391, 0.25, 0.0589], ["Na", "2e", 0.1961, 0.25, 0.5373], ["Mn", "2e", 0.7812, 0.25, 0.6748], ["Br", "2e", 0.5334, 0.25, 0.4254], ["Br", "2e", 0.6271, 0.25, 0.8757], ["Br", "4f", 0.0335, -0.0047, 0.7127]], "relaxed_in": "r²SCAN+U+rVV10 (U = 1.7 eV on Mn)", "starting_structure": "a calculated one from the Alexandria database"}, "ground_state": {"method": "r²SCAN+U+rVV10", "program": "our DFT code", "energy_above_hull_meV_per_atom": 74, "magnetic_order": "antiferromagnetic"}, "run_times": {"this_property": ["Our DFT code, r²SCAN+U+rVV10 single point with Bader charges (14 atoms, 90 k-points, spin-polarised): 78 s on 16 vCPUs (Intel Xeon)."]}}